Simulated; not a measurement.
{"material": "amorphous Si₅₀N₃₅H₁₅ at 2.273 g/cm³", "family": "covalent amorphous films", "design": {"base": "Si", "second": "N", "second_percent": 35, "third": "H", "third_percent": 15, "fourth": null, "fourth_percent": 0, "packing": 86}, "nominal_atomic_percent": {"H": 15.0, "N": 35.0, "Si": 50.0}, "method": "One cell of this glass, which learned potentials quenched from the melt and DFT then relaxed. One cell's values scatter about the glass's. Springs hindered gas molecules from forming while it was hot, and where there is Si they also hinder any O from bonding to C or H. The density is an input. So fast a quench leaves far more dangling bonds than a real film has, and the composition may really crystallise or unmix. VASP then calculated the cells in r²SCAN+rVV10 at one k-point, without spin. A cell counts as relaxed if no force is over 0.15 eV/Å. A learned potential proposes how the ions follow a strain or a field, and directions in which it slides are pinned. That can leave one cell's modulus a fifth too high. The moduli are Voigt's averages, an upper bound. Neighbours are counted within 0.4 Å of the sum of their covalent radii but not across four-membered rings, and their means are over the atoms other than hydrogen. The mean bond length averages each kind of bond's median, and leaves out bonds to hydrogen. The formation energy is from the elements' crystals and molecules, whose runs had their own cutoff and k-meshes, with no correction. The electrons' responses are plain r²SCAN's. The spectrum is of independent electrons on a finer mesh, with the empty bands raised by HSE06's shift. The index is at 633 nm, from ε∞ in a finite field, with that spectrum's dispersion. A defect's absorption can pull a cell's index below √ε∞.", "check_against_measurements": {"summary": "Against measurements on deposited films, at their measured densities, this method's mean error, and its root-mean-square error in a change, were: Young's modulus 15% high and 31% (9 cases, and 4 with no value); index 31% high and 76% (10 cases, and 7 with no value); dielectric constant κ 4% low and 23% (13 cases, and 1 with no value). Over amorphous materials of all sorts, they were 1% high and 2% for 50 bond lengths, and 1% high and 13% for 53 coordination numbers. The index did no better than predicting no change. No formation energy or thermal conductivity was compared.", "properties": {"Young's modulus": {"bar": "missed, with an error in a change of 31%, against a bar of 22% and 143% for predicting no change", "least_change_taken_as_resolved": "37%"}, "dielectric constant κ": {"bar": "missed, with an error in a change of 23%, against a bar of 15% and 40% for predicting no change", "least_change_taken_as_resolved": "27%"}, "mean bond length": {"bar": "missed, with an error in a change of 2.7% among films, against a bar of 2% and 22% for predicting no change", "least_change_taken_as_resolved": "4%"}, "mean coordination number": {"bar": "missed, with an error in a change of 13% (15% among films), against a bar of 10% and 69% for predicting no change", "least_change_taken_as_resolved": "17%"}}, "failed": {"refractive index": "an error in a change of 76%, against a bar of 3.5% and 18% for predicting no change"}}, "atoms_in_the_cell": {"H": 17, "N": 39, "Si": 56}, "density_g_per_cm3": 2.273, "youngs_modulus_gpa": 104.87, "mean_coordination": 3.505, "mean_bond_length_angstrom": 1.929, "formation_energy_ev_per_atom": -0.541, "pressure_gpa": -4.015, "bulk_modulus_gpa": 60.291, "shear_modulus_gpa": 43.331, "hse06_gap_between_levels_at_gamma_ev": 0.881, "failures": ["It gave no response to a field. Its ε∞ was very uneven or far too large, as a level in the gap can make it, and is left out."], "structure_from_the_learned_potential": {"cubic_cell_side_angstrom": 11.599, "positions_angstrom": {"H": [[0.72, 6.873, 0.137], [1.251, 2.621, 5.718], [9.543, 7.003, 0.407], [0.579, 3.769, 10.152], [4.375, 5.004, 10.498], [10.561, 2.103, 1.582], [1.92, 4.787, 6.507], [2.494, 8.869, 3.752], [4.263, 3.905, 5.814], [3.481, 1.255, 3.993], [1.1, 6.502, 8.451], [0.732, 2.844, 7.946], [10.558, 4.955, 11.253], [9.33, 6.141, 6.489], [4.61, 8.224, 4.026], [10.634, 4.267, 6.307], [4.18, 9.414, 5.769]], "N": [[5.475, 8.343, 0.465], [0.67, 7.13, 3.157], [8.813, 0.212, 1.078], [5.883, 5.363, 4.478], [6.84, 3.965, 6.759], [5.706, 11.167, 4.568], [11.351, 9.333, 4.618], [10.809, 0.094, 3.188], [9.762, 7.127, 4.233], [3.675, 1.526, 11.256], [6.193, 2.635, 4.235], [5.313, 10.968, 11.204], [10.358, 5.201, 2.278], [5.027, 8.641, 3.197], [1.191, 2.179, 3.136], [7.8, 6.632, 2.795], [6.706, 10.435, 2.033], [6.694, 4.245, 1.963], [8.025, 0.778, 3.713], [9.461, 8.824, 6.622], [2.804, 7.809, 1.381], [0.733, 9.67, 2.055], [3.056, 5.648, 4.327], [9.532, 9.262, 2.31], [1.894, 5.19, 1.736], [9.486, 11.127, 5.633], [6.06, 1.474, 1.57], [8.388, 2.765, 0.125], [2.494, 10.606, 0.09], [0.526, 4.615, 4.244], [4.73, 6.109, 2.118], [10.832, 10.123, 11.429], [8.556, 4.426, 4.604], [3.987, 3.377, 2.561], [0.699, 6.947, 5.863], [7.603, 9.128, 4.387], [0.871, 0.624, 0.887], [10.42, 2.234, 4.763], [7.966, 9.612, 11.366]], "Si": [[6.29, 5.742, 2.805], [0.338, 7.398, 7.55], [5.419, 1.109, 11.489], [0.105, 1.22, 2.257], [0.561, 9.813, 8.058], [0.449, 2.898, 4.522], [7.998, 7.033, 9.085], [8.24, 9.811, 5.877], [6.216, 9.835, 3.558], [0.441, 5.47, 2.722], [3.51, 6.152, 10.093], [10.497, 10.428, 9.69], [2.677, 11.037, 8.495], [3.258, 0.751, 6.635], [6.762, 10.202, 7.669], [6.645, 1.05, 4.821], [4.378, 5.324, 5.382], [3.402, 5.043, 2.669], [6.366, 9.824, 0.453], [9.584, 7.268, 7.41], [10.979, 9.975, 3.062], [2.934, 1.948, 2.808], [1.572, 5.541, 5.286], [4.603, 2.166, 8.054], [7.43, 0.419, 2.107], [9.571, 3.462, 5.672], [5.96, 7.973, 8.404], [8.335, 9.332, 9.673], [4.393, 6.297, 7.654], [2.098, 6.443, 0.487], [2.64, 0.68, 0.789], [4.788, 10.757, 6.021], [9.533, 1.537, 0.281], [0.801, 10.504, 0.569], [5.716, 2.908, 2.544], [2.962, 1.56, 9.625], [8.615, 8.131, 3.374], [0.716, 2.493, 9.39], [9.654, 0.69, 4.352], [3.76, 10.24, 10.528], [7.749, 2.305, 10.107], [8.053, 2.87, 7.453], [6.596, 1.001, 7.32], [9.152, 5.671, 3.526], [10.229, 1.238, 9.705], [10.712, 9.963, 6.126], [1.734, 8.381, 2.599], [5.658, 4.356, 8.019], [4.499, 7.785, 1.778], [6.877, 4.07, 5.037], [7.713, 4.31, 0.519], [11.382, 7.611, 4.548], [4.731, 8.111, 10.444], [7.225, 4.741, 9.768], [9.675, 5.552, 0.689], [9.299, 10.114, 0.779]]}}, "structure_relaxed_by_dft": {"cubic_cell_side_angstrom": 11.599, "positions_angstrom": {"H": [[0.752, 6.857, 0.026], [1.287, 2.67, 5.722], [9.45, 6.923, 0.261], [0.571, 3.844, 10.076], [4.536, 5.007, 10.563], [10.567, 2.221, 1.678], [1.901, 4.785, 6.502], [2.521, 8.864, 3.741], [4.25, 3.907, 5.845], [3.523, 1.212, 4.0], [1.11, 6.467, 8.432], [0.837, 2.857, 7.926], [10.466, 4.829, 11.207], [9.338, 6.135, 6.454], [4.575, 8.277, 4.028], [10.687, 4.334, 6.243], [4.205, 9.389, 5.769]], "N": [[5.499, 8.335, 0.481], [0.675, 7.139, 3.138], [8.817, 0.179, 1.03], [5.87, 5.366, 4.481], [6.853, 3.954, 6.689], [5.747, 11.163, 4.6], [11.355, 9.337, 4.609], [10.8, 0.104, 3.176], [9.766, 7.126, 4.215], [3.613, 1.55, 11.331], [6.196, 2.627, 4.262], [5.283, 10.995, 11.27], [10.352, 5.247, 2.225], [5.023, 8.658, 3.196], [1.206, 2.143, 3.152], [7.788, 6.639, 2.784], [6.742, 10.426, 2.046], [6.648, 4.238, 2.024], [8.051, 0.786, 3.715], [9.503, 8.82, 6.604], [2.803, 7.812, 1.362], [0.724, 9.67, 2.047], [3.051, 5.618, 4.32], [9.534, 9.258, 2.306], [1.899, 5.204, 1.705], [9.508, 11.117, 5.62], [5.989, 1.413, 1.701], [8.249, 2.641, 0.357], [2.475, 10.61, 0.095], [0.53, 4.613, 4.197], [4.71, 6.112, 2.125], [10.821, 10.113, 11.418], [8.575, 4.424, 4.552], [3.959, 3.351, 2.593], [0.698, 6.945, 5.848], [7.608, 9.119, 4.403], [0.832, 0.634, 0.882], [10.438, 2.244, 4.772], [7.945, 9.61, 11.341]], "Si": [[6.265, 5.757, 2.823], [0.348, 7.382, 7.546], [5.319, 1.141, 0.031], [0.04, 1.279, 2.227], [0.569, 9.815, 8.087], [0.467, 2.896, 4.518], [8.008, 7.061, 9.056], [8.263, 9.808, 5.891], [6.236, 9.835, 3.568], [0.442, 5.483, 2.688], [3.616, 6.109, 10.123], [10.507, 10.506, 9.682], [2.682, 11.066, 8.561], [3.273, 0.707, 6.654], [6.792, 10.239, 7.697], [6.689, 1.055, 4.844], [4.373, 5.324, 5.389], [3.39, 5.029, 2.662], [6.366, 9.835, 0.468], [9.599, 7.26, 7.379], [10.978, 9.995, 3.063], [2.924, 1.899, 2.834], [1.562, 5.533, 5.268], [4.602, 2.137, 8.042], [7.453, 0.423, 2.118], [9.603, 3.502, 5.666], [5.952, 8.002, 8.408], [8.356, 9.391, 9.643], [4.423, 6.291, 7.671], [2.123, 6.443, 0.448], [2.581, 0.658, 0.816], [4.773, 10.754, 6.001], [9.418, 1.467, 0.08], [0.773, 10.511, 0.563], [5.678, 2.882, 2.608], [2.961, 1.593, 9.67], [8.619, 8.137, 3.369], [0.759, 2.529, 9.382], [9.677, 0.699, 4.355], [3.763, 10.242, 10.553], [7.139, 2.35, 10.511], [8.196, 3.053, 7.537], [6.75, 1.136, 7.405], [9.153, 5.681, 3.494], [10.252, 1.31, 9.5], [10.746, 9.974, 6.132], [1.736, 8.396, 2.586], [5.675, 4.295, 7.95], [4.497, 7.789, 1.781], [6.896, 4.072, 5.001], [7.687, 4.206, 0.634], [11.385, 7.617, 4.532], [4.749, 8.124, 10.465], [7.465, 4.466, 9.468], [9.637, 5.499, 0.647], [9.289, 10.082, 0.763]]}}, "run_times": ["melt and quenches on learned NEPs in LAMMPS, and an anneal on PET-MAD-S 1.6, 6 runs (112 atoms): 2,722 to 2,880 s each on 4 vCPUs (Intel Xeon).", "r²SCAN+rVV10 relaxation in VASP, 6 runs (112 atoms): 470 to 1,614 s each on 16 vCPUs (AMD EPYC, Intel Xeon).", "r²SCAN response to a field in VASP, 4 runs (112 atoms): 1,393 to 2,874 s each on 16 vCPUs (AMD EPYC, Intel Xeon).", "r²SCAN response to a field in VASP (again, by damped steps, as the Born charges had missed their sum rule), 2 runs (112 atoms): 1,829 to 5,872 s each on 16 vCPUs (AMD EPYC, Intel Xeon).", "r²SCAN+rVV10 force constants in VASP, 4 runs (112 atoms): 749 to 994 s each on 16 vCPUs (AMD EPYC, Intel Xeon).", "r²SCAN+rVV10 elastic constants in VASP, 6 runs (112 atoms): 845 to 2,020 s each on 16 vCPUs (AMD EPYC, Intel Xeon).", "HSE06 levels in VASP, 4 runs (112 atoms): 119 to 176 s each on 16 vCPUs (AMD EPYC, Intel Xeon).", "r²SCAN optical spectrum in VASP, 4 runs (112 atoms): 587 to 906 s each on 16 vCPUs (AMD EPYC)."]}